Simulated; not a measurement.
{"formula": "Ba2YCu3O6", "space_group": "P4/mmm", "property": "effective masses", "method": {"name": "r²SCAN without spin–orbit coupling or phonons, as the bare bands' conductivity masses, averaged over each edge's carriers at 300 K", "program": "The DFT code and BoltzTraP2 26.3.1"}, "notes": ["A carrier's mass is the harmonic mean over directions.", "The distance to the next band is the least at one k-point, among the states within 0.1 eV of the edge.", "The moments are held in their order, which a real crystal may have lost at 300 K. Another order, even of nearly the same energy, can halve or double a heavy mass.", "Values are capped at 50 mₑ. A heavier mass is only rough, and the interpolation's noise can make it far too light.", "The remaining notes are on the crystal's structure and ground state.", "r²SCAN can choose the wrong magnetic order, or give one to a crystal that really has none."], "caution": "Some of these results are doubtful; see the notes after them.", "values": {"electron_mass_mₑ": 0.98, "electron_masses_by_direction_mₑ": {"in the ab plane": 0.66, "along c": 28}, "electron_density_of_states_mass_mₑ": 2.3, "effective_density_of_conduction_states_at_300_K_per_cm3": 8.9e+19, "distance_to_the_next_conduction_band_of_its_spin_eV": 0.0, "hole_mass_mₑ": 3.2, "hole_masses_by_direction_mₑ": {"in the ab plane": 2.2, "along c": "over 50"}, "hole_density_of_states_mass_mₑ": 9.4, "effective_density_of_valence_states_at_300_K_per_cm3": 7.3e+20, "distance_to_the_next_valence_band_of_its_spin_eV": 0.0}, "structure": {"cell": {"a": 3.841, "c": 11.934}, "sites": [["Ba", "2g", 0, 0, 0.3057], ["Y", "1a", 0, 0, 0], ["Cu", "1d", 0.5, 0.5, 0.5], ["Cu", "2h", 0.5, 0.5, 0.1346], ["O", "2h", 0.5, 0.5, 0.3495], ["O", "4i", 0, 0.5, 0.1203]], "relaxed_in": "r²SCAN", "starting_structure": "a calculated one from the Materials Project"}, "ground_state": {"method": "r²SCAN", "program": "dft", "energy_above_hull_meV_per_atom": 0, "magnetic_order": "antiferromagnetic"}, "notes_on_the_results": {"notes": ["Two bands of one spin meet at the conduction bottom.", "Holes: 2.16 mₑ in the ab plane and over 2100 along c, with a harmonic mean of 3.24. Their density-of-states mass, with all bands and valleys, is 9.45 mₑ. Two bands of one spin meet at the edge.", "The gap of these bands, 0.11 eV, is well under HSE06's, 2.34, but HSE06 can overstate the gaps of such compounds, so either may be the nearer.", "The magnetic cell is twice as large as the crystal's primitive cell. That folds the bands, so the next band can be the same one, brought from another wavevector.", "The remaining notes are on the crystal's structure and ground state.", "Without a U, the gap in r²SCAN of a compound with moments on an open d shell can be several times too narrow."], "on_the_method": {"known_error": "We have no test on magnets or on bands as narrow as its holes', whose masses depend strongly on the functional, and whose real carriers often hop as small polarons."}}, "run_times": {"this_property": ["r²SCAN single point with band energies, 7 runs (24 atoms, 100 k-points, spin-polarised): from 20 s (bands at 26 k-points) to 82 s (bands at 320 k-points) on 16 vCPUs, summing to 6.0 min.", "BoltzTraP2, band interpolation and Boltzmann transport (24 atoms, 16 bands, 462 irreducible k-points): 10 s on 4 vCPUs (Intel Xeon).", "Together these used 97 vCPU-minutes."]}}